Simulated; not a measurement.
{"formula": "C8H16CuN4O2", "space_group": "P-1", "property": "electric field gradients and quadrupole couplings", "method": {"name": "r²SCAN+rVV10", "program": "dft", "known_error": "In our tests on 74 crystals, none a known magnet or with a U, 83 quadrupole couplings lay typically 10% from the measured ones, but small ones can be far off, and in four salts with nearly degenerate d orbitals Fe's Mössbauer splittings were mostly 1.6 to 3 times too large."}, "notes": ["The gradients are for atoms at rest. Vzz is the tensor's principal value of largest size. A coupling is the size of eQVzz/h, for the isotope's tabulated quadrupole moment Q (Stone, IAEA, INDC(NDS)-0833, 2021). A site's number counts its element's sites in the structure's order.", "The gradients are those of the magnetic state, whose order, uneven filling of the orbitals or slight distortion can give a site a gradient or an asymmetry that the structure's symmetry forbids. Where it makes a site's atoms differ, the largest is given. An NQR line leaves out the hyperfine field of that order, which would split it.", "Our tests had no ²H, and no ¹⁴N in a molecule. Where water or a CH₃, NH₃ or NH₄ group turns, a measured coupling is an average, and can be far smaller.", "The remaining notes are on the crystal's structure and ground state.", "Without a U, the gap in r²SCAN+rVV10 of a compound with moments on an open d shell can be several times too narrow.", "r²SCAN+rVV10 can choose the wrong magnetic order, or give one to a crystal that really has none."], "caution": "The crystal's structure or ground state is in some doubt; see the notes after the results.", "values": {"sites": {"N1": {"Vzz_1e21_V_per_m2": 1.11, "asymmetry": 0.13, "isotope": "14N", "quadrupole_coupling_size_MHz": 0.549, "highest_NQR_line_MHz": 0.43}, "N2": {"Vzz_1e21_V_per_m2": -6.75, "asymmetry": 0.07, "isotope": "14N", "quadrupole_coupling_size_MHz": 3.34, "highest_NQR_line_MHz": 2.56}, "N3": {"Vzz_1e21_V_per_m2": 1.43, "asymmetry": 0.51, "isotope": "14N", "quadrupole_coupling_size_MHz": 0.707, "highest_NQR_line_MHz": 0.621}, "N4": {"Vzz_1e21_V_per_m2": -6.87, "asymmetry": 0.1, "isotope": "14N", "quadrupole_coupling_size_MHz": 3.39, "highest_NQR_line_MHz": 2.63}, "H1": {"Vzz_1e21_V_per_m2": 2.74, "asymmetry": 0.05, "isotope": "2H", "quadrupole_coupling_size_MHz": 0.189, "highest_NQR_line_MHz": 0.145}, "H2": {"Vzz_1e21_V_per_m2": 2.76, "asymmetry": 0.07, "isotope": "2H", "quadrupole_coupling_size_MHz": 0.191, "highest_NQR_line_MHz": 0.146}, "H3": {"Vzz_1e21_V_per_m2": 2.65, "asymmetry": 0.06, "isotope": "2H", "quadrupole_coupling_size_MHz": 0.183, "highest_NQR_line_MHz": 0.14}, "H4": {"Vzz_1e21_V_per_m2": 2.86, "asymmetry": 0.08, "isotope": "2H", "quadrupole_coupling_size_MHz": 0.197, "highest_NQR_line_MHz": 0.152}, "H5": {"Vzz_1e21_V_per_m2": 2.7, "asymmetry": 0.07, "isotope": "2H", "quadrupole_coupling_size_MHz": 0.186, "highest_NQR_line_MHz": 0.143}, "H6": {"Vzz_1e21_V_per_m2": 2.66, "asymmetry": 0.06, "isotope": "2H", "quadrupole_coupling_size_MHz": 0.184, "highest_NQR_line_MHz": 0.141}, "H7": {"Vzz_1e21_V_per_m2": 2.76, "asymmetry": 0.06, "isotope": "2H", "quadrupole_coupling_size_MHz": 0.191, "highest_NQR_line_MHz": 0.146}, "H8": {"Vzz_1e21_V_per_m2": 2.64, "asymmetry": 0.06, "isotope": "2H", "quadrupole_coupling_size_MHz": 0.183, "highest_NQR_line_MHz": 0.14}, "H9": {"Vzz_1e21_V_per_m2": 2.78, "asymmetry": 0.04, "isotope": "2H", "quadrupole_coupling_size_MHz": 0.192, "highest_NQR_line_MHz": 0.146}, "H10": {"Vzz_1e21_V_per_m2": 2.76, "asymmetry": 0.08, "isotope": "2H", "quadrupole_coupling_size_MHz": 0.191, "highest_NQR_line_MHz": 0.147}, "H11": {"Vzz_1e21_V_per_m2": 2.66, "asymmetry": 0.07, "isotope": "2H", "quadrupole_coupling_size_MHz": 0.184, "highest_NQR_line_MHz": 0.141}, "H12": {"Vzz_1e21_V_per_m2": 2.65, "asymmetry": 0.08, "isotope": "2H", "quadrupole_coupling_size_MHz": 0.183, "highest_NQR_line_MHz": 0.141}, "H13": {"Vzz_1e21_V_per_m2": 2.74, "asymmetry": 0.08, "isotope": "2H", "quadrupole_coupling_size_MHz": 0.189, "highest_NQR_line_MHz": 0.146}, "H14": {"Vzz_1e21_V_per_m2": 2.67, "asymmetry": 0.07, "isotope": "2H", "quadrupole_coupling_size_MHz": 0.184, "highest_NQR_line_MHz": 0.142}, "H15": {"Vzz_1e21_V_per_m2": 2.78, "asymmetry": 0.07, "isotope": "2H", "quadrupole_coupling_size_MHz": 0.192, "highest_NQR_line_MHz": 0.148}, "H16": {"Vzz_1e21_V_per_m2": 2.67, "asymmetry": 0.07, "isotope": "2H", "quadrupole_coupling_size_MHz": 0.184, "highest_NQR_line_MHz": 0.142}, "Cu": {"Vzz_1e21_V_per_m2": -4.82, "asymmetry": 0.3, "Vzz_axis": "at 75° to its shortest bond (to N)", "isotope": "63Cu", "quadrupole_coupling_size_MHz": 25.6, "highest_NQR_line_MHz": 13.0}, "C1": {"Vzz_1e21_V_per_m2": 2.71, "asymmetry": 0.26}, "C2": {"Vzz_1e21_V_per_m2": -3.03, "asymmetry": 0.13}, "C3": {"Vzz_1e21_V_per_m2": 3.07, "asymmetry": 0.25}, "C4": {"Vzz_1e21_V_per_m2": 2.63, "asymmetry": 0.2}, "C5": {"Vzz_1e21_V_per_m2": -3.3, "asymmetry": 0.19}, "C6": {"Vzz_1e21_V_per_m2": 3.07, "asymmetry": 0.2}, "C7": {"Vzz_1e21_V_per_m2": 3.32, "asymmetry": 0.14}, "C8": {"Vzz_1e21_V_per_m2": 3.26, "asymmetry": 0.12}, "O1": {"Vzz_1e21_V_per_m2": 10.3, "asymmetry": 0.1, "isotope": "17O", "quadrupole_coupling_size_MHz": 6.39, "highest_NQR_line_MHz": 1.91}, "O2": {"Vzz_1e21_V_per_m2": 9.15, "asymmetry": 0.17, "isotope": "17O", "quadrupole_coupling_size_MHz": 5.67, "highest_NQR_line_MHz": 1.69}}}, "structure": {"cell": {"a": 7.397, "b": 8.599, "c": 9.155, "alpha": 77.79, "beta": 70.12, "gamma": 78.21}, "sites": [["N", "2i", 0.1348, 0.4425, 0.1333], ["N", "2i", 0.1359, 0.1792, 0.6504], ["N", "2i", 0.2263, 0.4883, 0.6296], ["N", "2i", 0.2477, 0.7231, 0.1755], ["H", "2i", 0.0177, 0.0117, 0.8434], ["H", "2i", 0.028, 0.2702, 0.4566], ["H", "2i", 0.0451, 0.9563, 0.6625], ["H", "2i", 0.1946, 0.8683, 0.9735], ["H", "2i", 0.2261, 0.1092, 0.4256], ["H", "2i", 0.2236, 0.8208, 0.3733], ["H", "2i", 0.2653, 0.3056, 0.4287], ["H", "2i", 0.3055, 0.9496, 0.1937], ["H", "2i", 0.3132, 0.6719, 0.9475], ["H", "2i", 0.3095, 0.1001, 0.7992], ["H", "2i", 0.3655, 0.566, 0.3412], ["H", "2i", 0.3844, 0.0031, 0.6297], ["H", "2i", 0.4242, 0.2054, 0.6111], ["H", "2i", 0.445, 0.8172, 0.9624], ["H", "2i", 0.4348, 0.5055, 0.1536], ["H", "2i", 0.5387, 0.6641, 0.1789], ["Cu", "2i", 0.0028, 0.382, 0.7513], ["C", "2i", 0.0027, 0.0584, 0.7272], ["C", "2i", 0.1226, 0.3427, 0.0665], ["C", "2i", 0.1644, 0.2183, 0.48], ["C", "2i", 0.2036, 0.8635, 0.2579], ["C", "2i", 0.2767, 0.608, 0.6398], ["C", "2i", 0.3037, 0.7737, 0.004], ["C", "2i", 0.3266, 0.1175, 0.6744], ["C", "2i", 0.4073, 0.6075, 0.2148], ["O", "2i", 0.1204, 0.24, 0.996], ["O", "2i", 0.3324, 0.7279, 0.6432]], "relaxed_in": "r²SCAN+rVV10", "starting_structure": "a measured one from the Crystallography Open Database"}, "ground_state": {"method": "r²SCAN+rVV10", "program": "dft", "energy_above_hull_meV_per_atom": 179, "magnetic_order": "antiferromagnetic", "kind_of_order_is_decided_in_this_method": false}, "notes_on_the_results": {"notes": ["By Löwdin's projections, Cu's d orbitals hold 9.36 electrons, and dxy + dx²−y² − (dxz + dyz)/2 − dz² is −0.51, with z along the axis of Vzz. These counts move charge from anions to cations, so they compare only between sites with like neighbours, and to about 0.03 electron. A positive imbalance makes Vzz more positive, but uneven p orbitals, which aren't counted, often outweigh it.", "The remaining notes are on the crystal's structure and ground state.", "Its volume ends 10% smaller than in the measured structure from which it began. The calculation leaves out thermal and zero-point expansion.", "The magnetic order is undecided, since the lowest states are too close to rank with confidence.", "The gap depends on the order: in r²SCAN+rVV10 and on the same k-points, another state, with a net moment of 1.0 μB per formula unit, has a gap that is 0.09 eV narrower."]}, "run_times": {"this_property": ["r²SCAN+rVV10 single point with electric field gradients (62 atoms, 80 k-points, spin-polarised): 3.0 min on 16 vCPUs (Intel Xeon).", "r²SCAN+rVV10 single point (62 atoms, 80 k-points, spin-polarised): 1.8 min on 16 vCPUs (AMD EPYC).", "Together these used 76 vCPU-minutes."]}}